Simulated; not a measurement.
{"material": "amorphous Al₀.₇Ga₀.₃O₁.₅ on GaN", "family": "amorphous insulators on GaN and silicon carbide", "design": {"channel": "GaN", "host": "Al", "guest": "Ga", "share": 0.3, "nitrogen": 0}, "what": "one cell of amorphous Al₀.₇Ga₀.₃O₁.₅", "formula": "Al35Ga15O75", "method": "Quenched from the melt with the learned potential PET-MAD, which also gave the vibrations, and relaxed with its cell in r²SCAN (our DFT code). The gap with vibrations is from one snapshot, so its difference from the gap at rest is noisy. A gap is at Γ. It passes over one filled level for every 20 anions, and up to as many empty ones that are spread over fewer than ten atoms. Our DFT code is version 0.2.0, and VASP is version 6.6.1, in our patched build r10. PET-MAD gives forces in two ways, as the gradient of its energy and by a quicker direct prediction, which needn't agree with it. This cell was quenched with the gradient, and the glasses in the method's own check against measurements with the direct forces. The optical permittivity is from r²SCAN in VASP.", "check_against_measurements": {"summary": "Barriers for holes were compared with 18 photoemission values from three groups, mostly of simple oxides on GaN. A change of insulator within one group's values was 0.63 eV off, against 1.03 eV for predicting no change, but among the metal oxides alone it was hardly better than predicting no change. Barriers for electrons failed the same check (1.6 eV off, no better than no change), and oxynitrides, the interface's own dipole and the other properties are unchecked.", "properties": {"barrier for holes": {"bar": "missed, with an error in a change of 0.63 eV, where 0.5 was allowed and predicting no change gives 1.03", "least_change_taken_as_resolved": "0.65 eV"}}, "failed": {"barrier for electrons": "an error in a change of 1.63 eV, against a bar of 0.50 and 1.60 for predicting no change"}}, "known_limit": "Against 12 measured cases on GaN and SiC, ten of this method's conduction edges were within about 0.8 eV, as often high as low. MgO's was about 3 eV too low, and that of an oxide of Al and Ti 1.5 eV too high. So a change in the barrier for electrons between insulators was no better than predicting none.", "caveats": ["By our own rule, a cell is partly crystallised if its cations' strongest Bragg peak is over half a perfect crystal's. Glassy ones have 0.15 to 0.4 of it, and some lie between.", "The hybrid's gaps of these glasses can miss those of real films by about 2 eV either way. Silica's is 9.9 eV against a measured 8.9 (Afanas'ev and Stesmans, 2000), and MgO's barriers on GaN are 2.3 eV for holes and 0.1 for electrons, against a measured 1.2 and 2.8 (Supardan and colleagues, 2019)."], "quench_ps": 13.8, "partly_crystallised": false, "density_g_cm3": 3.647, "optical_permittivity_zz": 2.887, "gap_ev": {"r2scan": 3.65, "hse06": 4.79, "dielectric_dependent_pbe0": 6.514, "dielectric_dependent_pbe0_with_vibrations": 6.054}, "cations": {"Al": {"anions_around": 4.571, "median_bond_angstrom": 1.812}, "Ga": {"anions_around": 4.533, "median_bond_angstrom": 1.9}}, "largest_force_left_ev_angstrom": 0.016, "structure_from_learned_potential": {"lattice_angstrom": [[11.344, 0.0, 0.0], [0.0, 11.344, 0.0], [0.0, 0.0, 11.344]], "sites_fractional": [["Ga", 0.4477, 0.5714, 0.8001], ["O", 0.0765, 0.1531, 0.4693], ["O", 0.7004, 0.2648, 0.008], ["O", 0.2488, 0.9011, 0.6884], ["O", 0.5215, 0.7532, 0.2509], ["O", 0.1361, 0.9324, 0.1119], ["O", 0.2162, 0.2176, 0.258], ["Ga", 0.9071, 0.7239, 0.3211], ["O", 0.0621, 0.1796, 0.1061], ["O", 0.953, 0.0917, 0.6909], ["O", 0.4305, 0.5118, 0.6433], ["O", 0.679, 0.0283, 0.014], ["O", 0.6557, 0.878, 0.8233], ["O", 0.3523, 0.4587, 0.8881], ["Al", 0.0634, 0.5451, 0.18], ["O", 0.5946, 0.6456, 0.8012], ["Al", 0.8085, 0.1489, 0.7273], ["Al", 0.8261, 0.5079, 0.1737], ["Ga", 0.047, 0.4909, 0.637], ["Ga", 0.7422, 0.9238, 0.4327], ["O", 0.4767, 0.0746, 0.6364], ["Al", 0.9352, 0.524, 0.9233], ["Ga", 0.9552, 0.2633, 0.206], ["Al", 0.4049, 0.7639, 0.3557], ["Al", 0.4428, 0.3308, 0.8559], ["Ga", 0.6253, 0.8771, 0.9793], ["Al", 0.319, 0.4009, 0.6465], ["O", 0.1568, 0.0196, 0.3178], ["O", 0.5354, 0.4273, 0.444], ["Al", 0.5567, 0.9914, 0.7537], ["Al", 0.8217, 0.318, 0.9235], ["Al", 0.4225, 0.2088, 0.0965], ["O", 0.5608, 0.4214, 0.8345], ["O", 0.9152, 0.691, 0.9262], ["Ga", 0.2205, 0.673, 0.6671], ["Ga", 0.4059, 0.35, 0.4042], ["Al", 0.9758, 0.4384, 0.394], ["O", 0.7614, 0.8072, 0.3188], ["O", 0.2549, 0.8759, 0.9263], ["O", 0.97, 0.7474, 0.1675], ["Al", 0.3278, 0.4907, 0.0379], ["O", 0.9008, 0.7148, 0.4862], ["Al", 0.6461, 0.7693, 0.6986], ["O", 0.0585, 0.7027, 0.6563], ["Ga", 0.7909, 0.6137, 0.5733], ["O", 0.4363, 0.9869, 0.8576], ["Al", 0.3548, 0.8558, 0.79], ["O", 0.8183, 0.3561, 0.1705], ["O", 0.3921, 0.628, 0.4288], ["O", 0.6979, 0.2161, 0.3331], ["Al", 0.2524, 0.9081, 0.533], ["Al", 0.2197, 0.3655, 0.2076], ["O", 0.491, 0.8505, 0.6872], ["Al", 0.0523, 0.1925, 0.6175], ["Al", 0.3323, 0.1554, 0.6305], ["O", 0.873, 0.1473, 0.9186], ["O", 0.8018, 0.2967, 0.7729], ["O", 0.2899, 0.0597, 0.5084], ["O", 0.0642, 0.3973, 0.2513], ["Al", 0.7133, 0.2359, 0.1687], ["O", 0.3235, 0.0841, 0.0915], ["O", 0.4728, 0.8676, 0.0464], ["Al", 0.6259, 0.1538, 0.9335], ["Al", 0.36, 0.968, 0.992], ["O", 0.1135, 0.066, 0.8962], ["O", 0.7854, 0.4767, 0.9217], ["O", 0.7912, 0.219, 0.5743], ["O", 0.978, 0.5491, 0.7755], ["Al", 0.6813, 0.5109, 0.8114], ["Al", 0.5121, 0.5597, 0.5159], ["O", 0.9212, 0.2875, 0.3693], ["O", 0.5946, 0.9953, 0.3927], ["O", 0.4032, 0.6192, 0.0597], ["O", 0.2072, 0.5057, 0.6742], ["O", 0.2942, 0.4402, 0.3247], ["Ga", 0.5142, 0.9477, 0.5356], ["O", 0.0825, 0.9287, 0.5506], ["O", 0.8686, 0.0322, 0.4191], ["Al", 0.9501, 0.7219, 0.7754], ["O", 0.2992, 0.2961, 0.529], ["Al", 0.0923, 0.9211, 0.9567], ["O", 0.5577, 0.1808, 0.1681], ["O", 0.3687, 0.2791, 0.7327], ["Ga", 0.1329, 0.8127, 0.2279], ["O", 0.7374, 0.4868, 0.6709], ["O", 0.0344, 0.8617, 0.8165], ["O", 0.9779, 0.3508, 0.938], ["Ga", 0.0972, 0.993, 0.7311], ["O", 0.6624, 0.1087, 0.7867], ["Al", 0.8315, 0.3651, 0.6337], ["O", 0.7048, 0.589, 0.1978], ["O", 0.1808, 0.1401, 0.6884], ["Al", 0.0305, 0.0049, 0.4185], ["O", 0.9482, 0.533, 0.0785], ["O", 0.335, 0.6962, 0.7788], ["Al", 0.8807, 0.7818, 0.0447], ["O", 0.3064, 0.7975, 0.2352], ["O", 0.1869, 0.4867, 0.0984], ["O", 0.1433, 0.6454, 0.2727], ["O", 0.2065, 0.7386, 0.5049], ["O", 0.8385, 0.1336, 0.1661], ["O", 0.3531, 0.346, 0.1081], ["O", 0.6277, 0.6612, 0.5517], ["O", 0.9992, 0.334, 0.6435], ["Al", 0.1761, 0.0817, 0.1707], ["Al", 0.0453, 0.7747, 0.5163], ["O", 0.8066, 0.7221, 0.7026], ["Al", 0.2253, 0.1487, 0.3991], ["Al", 0.8183, 0.1869, 0.4263], ["O", 0.4133, 0.1953, 0.3595], ["Al", 0.8362, 0.0501, 0.0351], ["O", 0.031, 0.8409, 0.3618], ["O", 0.9252, 0.9265, 0.0132], ["O", 0.8821, 0.4745, 0.5212], ["Ga", 0.23, 0.5774, 0.3969], ["O", 0.3926, 0.8703, 0.4625], ["O", 0.6744, 0.9005, 0.5804], ["Ga", 0.0312, 0.196, 0.9426], ["Ga", 0.5568, 0.1379, 0.3294], ["Al", 0.6699, 0.7323, 0.2157], ["O", 0.0986, 0.5062, 0.4725], ["O", 0.92, 0.5548, 0.2964], ["Al", 0.4153, 0.7492, 0.1302], ["O", 0.4782, 0.2095, 0.9473], ["O", 0.7237, 0.793, 0.0776]]}, "structure_after_r2scan": {"lattice_angstrom": [[11.112, 0.126, 0.209], [0.126, 11.192, -0.052], [0.209, -0.052, 11.685]], "sites_fractional": [["Ga", 0.4449, 0.5705, 0.7997], ["O", 0.0816, 0.1554, 0.4673], ["O", 0.7017, 0.2655, 0.0081], ["O", 0.245, 0.8975, 0.6867], ["O", 0.5227, 0.7613, 0.2522], ["O", 0.1422, 0.9329, 0.1114], ["O", 0.2146, 0.2182, 0.2566], ["Ga", 0.9121, 0.7238, 0.3235], ["O", 0.0664, 0.1827, 0.1052], ["O", 0.9491, 0.0897, 0.6855], ["O", 0.4394, 0.5107, 0.6466], ["O", 0.683, 0.0273, 0.0075], ["O", 0.6528, 0.877, 0.824], ["O", 0.3484, 0.4618, 0.8933], ["Al", 0.0569, 0.5563, 0.1815], ["O", 0.5915, 0.6463, 0.8068], ["Al", 0.7987, 0.1476, 0.7102], ["Al", 0.8214, 0.5068, 0.1734], ["Ga", 0.05, 0.491, 0.6378], ["Ga", 0.7451, 0.9226, 0.4328], ["O", 0.4751, 0.0739, 0.6395], ["Al", 0.9394, 0.5214, 0.924], ["Ga", 0.9553, 0.2636, 0.2071], ["Al", 0.4054, 0.7611, 0.3594], ["Al", 0.4397, 0.3292, 0.8564], ["Ga", 0.6298, 0.8742, 0.9773], ["Al", 0.327, 0.4023, 0.6493], ["O", 0.1635, 0.017, 0.3148], ["O", 0.5399, 0.4225, 0.4467], ["Al", 0.5524, 0.9914, 0.7554], ["Al", 0.8264, 0.3131, 0.9167], ["Al", 0.4232, 0.2082, 0.0931], ["O", 0.5616, 0.4162, 0.8321], ["O", 0.9183, 0.69, 0.9265], ["Ga", 0.2189, 0.6795, 0.6631], ["Ga", 0.4071, 0.3511, 0.4068], ["Al", 0.969, 0.439, 0.3917], ["O", 0.7641, 0.8077, 0.316], ["O", 0.2537, 0.8673, 0.9253], ["O", 0.981, 0.7387, 0.1654], ["Al", 0.3309, 0.4951, 0.0412], ["O", 0.8988, 0.7172, 0.4852], ["Al", 0.6446, 0.7667, 0.7033], ["O", 0.0536, 0.7075, 0.653], ["Ga", 0.7918, 0.6139, 0.5741], ["O", 0.4278, 0.986, 0.856], ["Al", 0.3509, 0.8548, 0.7884], ["O", 0.8153, 0.354, 0.1725], ["O", 0.3964, 0.623, 0.429], ["O", 0.6904, 0.2158, 0.3299], ["Al", 0.251, 0.9106, 0.5353], ["Al", 0.22, 0.3704, 0.2114], ["O", 0.4922, 0.8493, 0.6892], ["Al", 0.0512, 0.1912, 0.612], ["Al", 0.3312, 0.1583, 0.6289], ["O", 0.8829, 0.1495, 0.9275], ["O", 0.8029, 0.2909, 0.7698], ["O", 0.293, 0.0611, 0.5079], ["O", 0.0607, 0.4022, 0.2512], ["Al", 0.7112, 0.2345, 0.1663], ["O", 0.3241, 0.0841, 0.0877], ["O", 0.4726, 0.8681, 0.0463], ["Al", 0.6314, 0.1548, 0.9312], ["Al", 0.3556, 0.9635, 0.99], ["O", 0.1208, 0.0636, 0.8954], ["O", 0.7869, 0.4743, 0.9201], ["O", 0.7822, 0.221, 0.5699], ["O", 0.9842, 0.5503, 0.7772], ["Al", 0.6816, 0.5101, 0.8171], ["Al", 0.5155, 0.5584, 0.5174], ["O", 0.9188, 0.2848, 0.3654], ["O", 0.5936, 0.9926, 0.395], ["O", 0.41, 0.6212, 0.0645], ["O", 0.2108, 0.5099, 0.6657], ["O", 0.2924, 0.438, 0.3293], ["Ga", 0.5155, 0.9457, 0.5392], ["O", 0.0828, 0.9305, 0.5437], ["O", 0.8676, 0.0362, 0.4182], ["Al", 0.9491, 0.722, 0.7771], ["O", 0.3078, 0.2997, 0.5365], ["Al", 0.0945, 0.9185, 0.9577], ["O", 0.5554, 0.1767, 0.1675], ["O", 0.3647, 0.2797, 0.7375], ["Ga", 0.136, 0.817, 0.2306], ["O", 0.7437, 0.4918, 0.6805], ["O", 0.0324, 0.8632, 0.8189], ["O", 0.9853, 0.3528, 0.9287], ["Ga", 0.0931, 0.9961, 0.7375], ["O", 0.6605, 0.1073, 0.7856], ["Al", 0.8275, 0.3659, 0.631], ["O", 0.6949, 0.5889, 0.192], ["O", 0.1768, 0.1412, 0.6871], ["Al", 0.0326, 0.0083, 0.417], ["O", 0.9454, 0.5313, 0.0779], ["O", 0.3299, 0.6952, 0.7739], ["Al", 0.8884, 0.7761, 0.0483], ["O", 0.3066, 0.7961, 0.2429], ["O", 0.1886, 0.4972, 0.1063], ["O", 0.1365, 0.646, 0.2842], ["O", 0.2054, 0.7351, 0.5021], ["O", 0.8371, 0.1285, 0.1655], ["O", 0.3548, 0.3491, 0.1094], ["O", 0.6276, 0.6618, 0.5571], ["O", 0.9944, 0.3363, 0.6354], ["Al", 0.1783, 0.0829, 0.1714], ["Al", 0.0423, 0.7768, 0.5155], ["O", 0.8069, 0.7232, 0.7034], ["Al", 0.2355, 0.1453, 0.3925], ["Al", 0.809, 0.1911, 0.4227], ["O", 0.4058, 0.1931, 0.3594], ["Al", 0.84, 0.0495, 0.0357], ["O", 0.027, 0.8458, 0.3601], ["O", 0.933, 0.9225, 0.0185], ["O", 0.8618, 0.4682, 0.5091], ["Ga", 0.225, 0.5777, 0.4011], ["O", 0.3956, 0.864, 0.4699], ["O", 0.6784, 0.9039, 0.5794], ["Ga", 0.0406, 0.1981, 0.947], ["Ga", 0.5528, 0.1305, 0.3236], ["Al", 0.6731, 0.7364, 0.2149], ["O", 0.088, 0.5059, 0.4747], ["O", 0.9103, 0.5566, 0.2944], ["Al", 0.42, 0.7516, 0.1361], ["O", 0.479, 0.2091, 0.9469], ["O", 0.7281, 0.7952, 0.0795]]}, "run_times": ["r²SCAN and HSE06 on the channel's crystal in our DFT code (4 atoms): 11 s on 16 vCPUs (Intel Xeon).", "melt and quench of the insulator on the channel with PET-MAD, 10 runs (302 atoms): 811 to 1,834 s each on 16 vCPUs (AMD EPYC, Intel Xeon).", "r²SCAN relaxation of the stack in our DFT code, 10 runs (392 atoms): 321 to 661 s each on 16 vCPUs (AMD EPYC, Intel Xeon).", "melt, quench and vibrations of the glass with PET-MAD, on its energy's gradient, 6 runs (125 atoms): 5,572 to 5,765 s each on 4 vCPUs (AMD EPYC).", "r²SCAN relaxation of the glass in our DFT code, 6 runs (125 atoms): 160 to 303 s each on 16 vCPUs (AMD EPYC, Intel Xeon).", "levels of the glass in our DFT code, once with HSE06 and twice with dielectric-dependent PBE0, 6 runs (125 atoms): 225 to 389 s each on 16 vCPUs (AMD EPYC, Intel Xeon)."]}